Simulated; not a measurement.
{"formula": "Li3Sr2IrO6", "space_group": "P-1", "property": "effective masses", "method": {"name": "r²SCAN without spin–orbit coupling or phonons, as the bare bands' conductivity masses, averaged over each edge's carriers at 300 K", "program": "The DFT code and BoltzTraP2 26.3.1"}, "notes": ["A carrier's mass is the harmonic mean over directions.", "The distance to the next band is the least at one k-point, among the states within 0.1 eV of the edge.", "Spin–orbit coupling on its heavy atoms can change the masses markedly.", "The moments are held in their order, which a real crystal may have lost at 300 K. Another order, even of nearly the same energy, can halve or double a heavy mass.", "Values are capped at 50 mₑ. A heavier mass is only rough, and the interpolation's noise can make it far too light.", "The remaining notes are on the crystal's structure and ground state.", "With spin–orbit coupling a gap in r²SCAN is usually too narrow, so it needn't be nearer the real one than the gap without.", "The magnetic orders were compared without spin–orbit coupling, which is strong on Ir, and can change which is lowest.", "r²SCAN can choose the wrong magnetic order, or give one to a crystal that really has none."], "caution": "Some of these results are doubtful; see the notes after them.", "values": {"electron_mass_mₑ": 36, "electron_masses_by_direction_mₑ": {"at 4° from a": 23, "at 8° from [01−1]": 36, "at 14° from [1−1−1]": "over 50"}, "electron_density_of_states_mass_mₑ": 17, "effective_density_of_conduction_states_at_300_K_per_cm3": 1.7e+21, "distance_to_the_next_conduction_band_of_its_spin_eV": 0.03, "hole_mass_mₑ": 19, "hole_masses_by_direction_mₑ": {"at 9° from [11−1]": 11, "along [1−11]": 14, "at 15° from [1−1−1]": "over 50"}, "hole_density_of_states_mass_mₑ": 16, "effective_density_of_valence_states_at_300_K_per_cm3": 1.6e+21, "distance_to_the_next_valence_band_of_its_spin_eV": 0.26}, "structure": {"cell": {"a": 5.202, "b": 5.629, "c": 6.076, "alpha": 62.53, "beta": 79.98, "gamma": 71.63}, "sites": [["Li", "1a", 0, 0, 0], ["Li", "2i", 0.0041, 0.6075, 0.7888], ["Sr", "2i", 0.4709, 0.8447, 0.3409], ["Ir", "1e", 0.5, 0.5, 0], ["O", "2i", 0.2436, 0.8421, 0.748], ["O", "2i", 0.2659, 0.5444, 0.2713], ["O", "2i", 0.2672, 0.278, 0.9853]], "relaxed_in": "r²SCAN", "starting_structure": "a guess, made by putting other elements into a structure that a learned potential had relaxed, and scaling its cell"}, "ground_state": {"method": "r²SCAN", "program": "dft", "energy_above_hull_meV_per_atom": 106, "magnetic_order": "antiferromagnetic", "kind_of_order_is_decided_in_this_method": false}, "notes_on_the_results": {"notes": ["Electrons: 22.7 mₑ at 4° from a, 36.1 at 8° from [01−1] and 86 at 14° from [1−1−1], with a harmonic mean of 36.0. Their density-of-states mass, with all bands and valleys, is 16.9 mₑ. At the edge's own wavevector, the next band of its spin lies 0.12 eV higher. Among the states within 0.1 eV of the edge, that vertical distance falls to about 0.03 eV.", "Holes: 11.4 mₑ at 9° from [11−1], 14.5 along [1−11] and 280 at 15° from [1−1−1], with a harmonic mean of 18.7. Their density-of-states mass, with all bands and valleys, is 15.8 mₑ. At the edge's own wavevector, the next band of its spin lies 0.38 eV lower. Among the states within 0.1 eV of the edge, that vertical distance falls to about 0.26 eV.", "The gap of these bands, 0.59 eV, is well under HSE06's, 1.88, but HSE06 can overstate the gaps of such compounds, so either may be the nearer.", "The real crystal may be a metal, without these band edges.", "The magnetic cell is twice as large as the crystal's primitive cell. That folds the bands, so the next band can be the same one, brought from another wavevector.", "The remaining notes are on the crystal's structure and ground state.", "The crystal's relaxation began in space group C2/m with 12 atoms in the primitive cell, and didn't keep that symmetry.", "The magnetic order is undecided, since the lowest states are too close to rank with confidence.", "The gap depends on the order: in r²SCAN and on the same k-points, another state, with a net moment of 2.0 μB per formula unit, has a gap that is 0.07 eV narrower.", "Without a U, the gap in r²SCAN of a compound with moments on an open d shell can be several times too narrow.", "By the formula's charges, its Ir has four 5d electrons, and in an octahedron spin–orbit coupling usually leaves such an ion with no moment (J = 0). So the real crystal may well have no moments on Ir, and no order of them. In our tests K₂OsBr₆ and Ba₂YIrO₆ kept their moments even with the coupling, though both are really non-magnetic (Warzanowski et al., doi:10.1103/PhysRevB.108.125120, 2023; and Hammerath et al., arXiv:1707.06027, 2017)."], "on_the_method": {"known_error": "We have no test on magnets or on bands as narrow as its electrons' and holes', whose masses depend strongly on the functional, and whose real carriers often hop as small polarons."}}, "run_times": {"this_property": ["r²SCAN single point with band energies, 5 runs (24 atoms, 320 k-points, spin-polarised): from 71 s (bands at 98 k-points) to 2.2 min (bands at 320 k-points) on 16 vCPUs (Intel Xeon), summing to 8.4 min.", "BoltzTraP2, band interpolation and Boltzmann transport (24 atoms, 8 bands, 184 irreducible k-points): 5 s on 4 vCPUs (AMD EPYC).", "Together these used 2.2 vCPU-hours."]}}